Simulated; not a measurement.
{"material": "amorphous SiO₂/largely crystalline HfO₂ with an oxide layer of 50% Nb and 50% Tm", "family": "dipole layers between amorphous silica and largely crystalline hafnia", "design": {"dopant": "Tm", "codopant": "Nb", "share": 50}, "added_cations_1e14_per_cm2": {"Nb": 3.63, "Tm": 3.63}, "method": "Learned potentials made this structure. NEP89 quenched the two films, and PET-MAD relaxed them, and then, with every mass set to 25 u, melted the middle of the stack at 5000 K, held it at 3200 K for 4.5 ps, cooled it to 1400 K in 9 ps and then to 100 K, and relaxed it. r²SCAN in our DFT code at 500 eV (PAW, Γ point, dipole correction) then relaxed it for up to 12 steps, towards 0.12 eV/Å. Atoms tagged 0 stayed where the potentials put them, and those tagged 2 moved as one body. The undoped stacks' and crystalline oxides' values were calculated beforehand in our DFT code, with the same PAW files. A threshold shift is the vacuum step of a blank, which is the same stack with a layer of HfO₂, less this stack's. The learned potential is poor for open 4f shells, so it melted Lu in place of Tm, and only the DFT relaxation tells the two apart. There Tm is trivalent, with its 4f electrons held in the core, so their levels are left out of the gap.", "check_against_measurements": "This method missed its check: for six elements, differences between mean shifts were 0.32 V off, where 0.25 was allowed and predicting no change gives 0.44. That supports a large change's direction, and not its size. The other quantities are unchecked. No measured shift was compared for Nb. No measured shift was compared for Tm.", "limits": "There is no silicon channel, gate metal or fixed charge, and the layer was put at the interface by hand. The potentials have no explicit long-range electrostatics. PET-MAD's energies favour large dipoles more than r²SCAN's do, so it probably exaggerates differences between layers. The slab's free faces can set its gap. The melt's height is fixed by an assumed volume for each oxide, which the added thickness mostly repeats.", "note": "This is one small glass. Its step scatters from glass to glass by 0.6 to 1.2 V, depending on the layer, so only the mean of many is a prediction. A state's shares are as our DFT code divides it among the atoms, and another division would give other shares.", "caution": "Some of these results are doubtful; see the notes after them.", "zero_of_the_shifts": "The blank only adds HfO₂ to HfO₂, which should shift nothing, yet its vacuum step lies 0.26 ± 0.05 V from that of the stack with no layer, for an unknown cause. So the zero of these shifts is unsure by about that much, and those from the blank were mostly more negative than the measured ones. This layer's mean shift is negative from the blank and positive from the stack with no layer, so the calculation doesn't show which way it moves a threshold.", "threshold_shift_of_all_cells_V": {"mean": -0.153, "standard_error": 0.073, "cells": 128, "mean_from_the_stack_with_no_layer": 0.112}, "r2SCAN": {"vacuum_step_hafnia_less_silica_eV": -0.668, "slab_gap_eV": 3.515, "highest_filled_state_shares": {"O": 0.95, "Si": 0.0, "Hf": 0.05, "Tm": 0.0, "Nb": 0.0}, "lowest_empty_state_shares": {"O": 0.36, "Si": 0.0, "Hf": 0.04, "Tm": 0.01, "Nb": 0.58}, "threshold_shift_V": 0.12, "largest_force_left_eV_per_angstrom": 0.068, "dopants": {"Nb": {"effective_coordination_number": 4.15, "oxygen_bond_angstrom": 1.881, "share_of_its_oxygens_on_Si": 0.35, "share_of_its_oxygens_on_Hf": 0.35}, "Tm": {"effective_coordination_number": 4.85, "oxygen_bond_angstrom": 2.19, "share_of_its_oxygens_on_Si": 0.68, "share_of_its_oxygens_on_Hf": 0.21}}, "Si_O_Si_bridges": 38, "oxygens_on_one_Si": 19, "O_O_bonds": 0}, "structure_from_the_learned_potentials": {"cell_angstrom": [10.5, 10.5, 30.0], "elements": "O O Si Si O O O O O Si O O O Si Si Si O O Si O Si O O Si O Si O Si O O O O O O O Si Si O Si O Si Si Si O O O Si Si O Si O O O O Si O O Si O O O O O O Si O O O O O Si O Hf O O O O Hf Hf Hf O O O O O Hf O Hf O Hf O O O O Hf Hf O O Hf O O O Hf Hf Hf O O O O Hf O O Hf O O Hf Hf O O O O O O O O Hf O Hf O O O O Hf O O O Hf Hf O Hf O O Hf O O O Tm O Tm Nb Nb Nb Nb O O O O O O O O Tm O Tm O O O O", "tags": "010111000101001111101011001110110110000000100001010000011011101101010011221212221111212121112222121211121222112221121122122111121112122122211212111111111111111111111111", "positions_angstrom": [[4.548, 9.423, 6.482], [9.814, 3.48, 9.691], [1.286, 8.733, 9.091], [0.688, 2.324, 10.058], [4.659, 1.396, 16.726], [3.884, 1.394, 11.111], [8.358, 1.677, 8.652], [8.595, 7.397, 7.946], [8.01, 4.345, 7.757], [4.289, 5.476, 10.269], [7.079, 8.586, 5.992], [0.29, 1.288, 11.19], [4.397, 6.359, 8.869], [4.321, 5.8, 7.372], [5.18, 6.994, 12.732], [2.952, 0.266, 14.123], [8.956, 8.657, 10.182], [7.491, 0.268, 17.037], [9.396, 4.785, 10.849], [0.946, 1.65, 8.634], [9.372, 7.366, 9.345], [2.76, 8.645, 8.404], [5.988, 1.484, 9.898], [4.31, 2.601, 17.662], [8.089, 6.135, 5.766], [7.242, 4.876, 6.413], [8.317, 7.829, 12.595], [4.478, 2.272, 9.948], [5.15, 8.528, 12.34], [6.336, 0.711, 5.51], [5.264, 6.104, 11.362], [2.787, 5.645, 10.857], [6.229, 2.314, 7.55], [9.559, 1.293, 15.873], [2.107, 4.169, 13.081], [0.662, 1.818, 7.024], [0.393, 9.435, 6.416], [3.767, 2.085, 8.484], [6.037, 2.273, 5.952], [2.039, 2.406, 6.448], [8.977, 3.139, 8.221], [6.831, 1.205, 8.55], [0.853, 10.337, 11.749], [0.237, 0.528, 6.117], [6.647, 10.227, 7.929], [4.456, 2.57, 5.811], [3.451, 2.866, 7.067], [8.549, 9.135, 11.7], [1.895, 8.942, 5.975], [1.807, 4.607, 11.609], [9.952, 2.892, 6.938], [6.951, 3.549, 5.44], [3.434, 4.455, 7.349], [9.718, 8.455, 5.823], [8.378, 7.651, 6.358], [4.682, 3.897, 10.094], [1.789, 3.356, 10.517], [3.227, 8.516, 6.83], [10.035, 9.634, 12.399], [8.302, 4.243, 11.865], [2.052, 10.45, 12.788], [3.613, 6.975, 6.502], [5.445, 3.813, 17.578], [7.466, 10.275, 11.577], [6.135, 9.835, 6.432], [8.836, 5.962, 9.955], [0.512, 7.299, 9.268], [3.931, 6.694, 13.745], [0.296, 9.447, 8.03], [5.799, 5.492, 6.806], [8.386, 0.118, 15.707], [1.409, 9.526, 10.467], [1.416, 0.19, 23.03], [5.251, 8.944, 22.551], [9.248, 7.377, 20.14], [0.048, 0.193, 24.503], [1.187, 7.214, 20.952], [9.254, 1.939, 24.13], [1.416, 7.19, 23.029], [9.254, 8.938, 24.133], [6.299, 1.772, 19.028], [3.049, 3.582, 17.117], [1.105, 0.277, 20.821], [4.594, 7.433, 18.721], [5.296, 7.192, 24.509], [6.711, 7.169, 17.949], [8.108, 0.189, 24.558], [5.216, 5.665, 20.488], [2.528, 1.94, 22.746], [10.448, 9.051, 20.334], [3.684, 2.424, 19.176], [6.705, 5.534, 19.034], [0.049, 7.192, 24.503], [8.108, 3.69, 24.557], [4.001, 8.938, 24.134], [6.665, 7.19, 23.035], [1.326, 7.442, 13.299], [0.001, 5.445, 22.546], [10.122, 8.227, 17.282], [7.776, 1.94, 22.746], [9.138, 5.718, 14.39], [9.082, 0.157, 20.712], [10.125, 5.699, 20.476], [1.416, 3.69, 23.029], [4.974, 1.524, 20.522], [8.108, 7.189, 24.56], [5.297, 0.191, 24.507], [7.777, 5.441, 22.746], [3.001, 9.287, 14.883], [7.725, 0.157, 19.099], [7.779, 8.939, 22.747], [5.297, 3.691, 24.509], [4.0, 5.439, 24.135], [8.829, 1.949, 18.911], [1.194, 3.537, 20.859], [4.001, 1.938, 24.136], [5.152, 8.798, 20.402], [6.418, 7.207, 20.992], [0.002, 8.944, 22.546], [5.25, 5.444, 22.552], [3.96, 10.382, 20.264], [0.048, 3.691, 24.501], [2.856, 3.69, 24.557], [3.788, 7.295, 20.992], [6.628, 8.952, 18.891], [7.37, 3.558, 19.05], [6.054, 3.72, 20.807], [6.666, 0.189, 23.035], [6.44, 0.091, 20.916], [8.318, 3.79, 17.238], [0.975, 5.545, 18.919], [2.856, 0.189, 24.558], [2.582, 7.021, 19.407], [0.001, 1.944, 22.544], [2.53, 8.94, 22.743], [8.953, 4.095, 20.237], [9.252, 5.439, 24.131], [6.665, 3.69, 23.035], [5.25, 1.945, 22.551], [2.015, 3.804, 19.025], [1.208, 8.363, 18.667], [2.855, 7.189, 24.556], [10.315, 1.792, 20.429], [2.528, 5.44, 22.744], [9.261, 9.22, 15.61], [4.51, 0.681, 13.776], [5.898, 1.746, 15.073], [8.577, 7.079, 17.343], [9.825, 7.738, 14.036], [9.795, 2.69, 17.088], [4.56, 5.077, 16.242], [7.715, 4.944, 13.609], [2.453, 7.504, 14.702], [0.695, 2.334, 18.53], [3.483, 5.126, 19.525], [0.819, 7.554, 15.806], [0.271, 5.165, 11.529], [7.134, 3.478, 14.486], [7.41, 0.418, 14.482], [2.952, 6.026, 16.097], [5.871, 6.381, 16.294], [2.173, 3.419, 15.003], [6.387, 6.246, 13.572], [5.423, 0.009, 11.909], [2.215, 1.399, 14.942], [9.517, 9.679, 18.514], [4.474, 3.86, 14.904], [0.432, 3.758, 16.178]]}, "structure_after_r2SCAN": {"cell_angstrom": [10.5, 10.5, 30.0], "elements": "O O Si Si O O O O O Si O O O Si Si Si O O Si O Si O O Si O Si O Si O O O O O O O Si Si O Si O Si Si Si O O O Si Si O Si O O O O Si O O Si O O O O O O Si O O O O O Si O Hf O O O O Hf Hf Hf O O O O O Hf O Hf O Hf O O O O Hf Hf O O Hf O O O Hf Hf Hf O O O O Hf O O Hf O O Hf Hf O O O O O O O O Hf O Hf O O O O Hf O O O Hf Hf O Hf O O Hf O O O Tm O Tm Nb Nb Nb Nb O O O O O O O O Tm O Tm O O O O", "tags": "010111000101001111101011001110110110000000100001010000011011101101010011221212221111212121112222121211121222112221121122122111121112122122211212111111111111111111111111", "positions_angstrom": [[4.548, 9.423, 6.482], [9.79, 3.482, 9.695], [1.286, 8.733, 9.091], [0.654, 2.323, 10.055], [4.217, 1.541, 16.855], [3.997, 1.506, 11.221], [8.358, 1.677, 8.652], [8.595, 7.397, 7.946], [8.01, 4.345, 7.757], [4.264, 5.525, 10.286], [7.079, 8.586, 5.992], [0.212, 1.276, 11.156], [4.397, 6.359, 8.869], [4.321, 5.8, 7.372], [5.109, 7.166, 12.756], [2.753, 0.387, 14.188], [8.971, 8.677, 10.139], [7.052, 0.562, 16.882], [9.342, 4.78, 10.87], [0.946, 1.65, 8.634], [9.374, 7.362, 9.341], [2.76, 8.645, 8.404], [6.012, 1.558, 9.883], [3.94, 2.769, 17.776], [8.089, 6.135, 5.766], [7.242, 4.876, 6.413], [8.174, 7.901, 12.517], [4.506, 2.314, 9.966], [5.268, 8.715, 12.456], [6.336, 0.711, 5.51], [5.157, 6.285, 11.372], [2.737, 5.634, 10.829], [6.229, 2.314, 7.55], [9.195, 1.466, 15.817], [2.083, 4.217, 13.091], [0.662, 1.818, 7.024], [0.393, 9.435, 6.416], [3.767, 2.085, 8.484], [6.037, 2.273, 5.952], [2.039, 2.406, 6.448], [8.977, 3.139, 8.221], [6.831, 1.205, 8.55], [0.801, 10.346, 11.738], [0.237, 0.528, 6.117], [6.647, 10.227, 7.929], [4.456, 2.57, 5.811], [3.451, 2.866, 7.067], [8.516, 9.18, 11.622], [1.895, 8.942, 5.975], [1.774, 4.601, 11.606], [9.952, 2.892, 6.938], [6.951, 3.549, 5.44], [3.434, 4.455, 7.349], [9.718, 8.455, 5.823], [8.378, 7.651, 6.358], [4.701, 3.955, 10.106], [1.766, 3.325, 10.546], [3.227, 8.516, 6.83], [9.988, 9.628, 12.39], [8.206, 4.271, 11.86], [1.984, 10.535, 12.778], [3.613, 6.975, 6.502], [5.12, 3.945, 17.67], [7.533, 10.395, 11.47], [6.135, 9.835, 6.432], [8.832, 5.97, 9.964], [0.512, 7.299, 9.268], [3.765, 6.985, 13.673], [0.296, 9.447, 8.03], [5.799, 5.492, 6.806], [8.027, 0.297, 15.593], [1.389, 9.528, 10.471], [1.002, 0.359, 23.073], [4.837, 9.113, 22.594], [8.823, 7.531, 20.232], [-0.366, 0.363, 24.546], [0.78, 7.369, 20.994], [8.839, 2.109, 24.174], [1.001, 7.359, 23.072], [8.839, 9.108, 24.176], [5.919, 1.936, 19.061], [2.735, 3.788, 17.184], [0.675, 0.438, 20.861], [4.253, 7.516, 18.79], [4.882, 7.362, 24.552], [6.414, 7.321, 18.016], [7.694, 0.359, 24.602], [4.834, 5.835, 20.52], [2.114, 2.109, 22.79], [10.019, 9.215, 20.359], [3.3, 2.624, 19.278], [6.384, 5.692, 19.104], [-0.366, 7.362, 24.547], [7.694, 3.86, 24.6], [3.586, 9.108, 24.177], [6.25, 7.359, 23.078], [1.1, 7.453, 13.307], [-0.414, 5.615, 22.589], [9.8, 8.434, 17.253], [7.362, 2.11, 22.79], [8.972, 5.786, 14.358], [8.659, 0.315, 20.698], [9.733, 5.864, 20.527], [1.001, 3.859, 23.073], [4.601, 1.683, 20.575], [7.693, 7.358, 24.603], [4.882, 0.361, 24.551], [7.363, 5.61, 22.789], [2.771, 9.403, 14.934], [7.327, 0.33, 19.068], [7.364, 9.109, 22.79], [4.882, 3.861, 24.552], [3.586, 5.609, 24.178], [8.448, 2.098, 18.899], [0.814, 3.697, 20.901], [3.587, 2.108, 24.179], [4.769, 8.973, 20.433], [6.023, 7.39, 21.024], [-0.413, 9.114, 22.59], [4.836, 5.614, 22.595], [3.576, 10.558, 20.295], [-0.366, 3.861, 24.545], [2.441, 3.86, 24.6], [3.39, 7.494, 21.042], [6.224, 9.144, 18.859], [7.018, 3.714, 19.104], [5.678, 3.882, 20.847], [6.251, 0.358, 23.079], [6.056, 0.249, 20.94], [7.983, 3.963, 17.286], [0.574, 5.708, 18.965], [2.442, 0.359, 24.601], [2.191, 7.183, 19.477], [-0.414, 2.114, 22.588], [2.115, 9.11, 22.786], [8.612, 4.198, 20.308], [8.838, 5.609, 24.175], [6.25, 3.86, 23.078], [4.835, 2.115, 22.594], [1.612, 3.975, 19.074], [0.793, 8.521, 18.72], [2.441, 7.359, 24.6], [9.907, 1.966, 20.459], [2.114, 5.61, 22.788], [8.863, 9.381, 15.572], [4.308, 0.846, 13.975], [5.633, 1.906, 15.328], [8.276, 7.254, 17.384], [9.61, 7.849, 14.038], [9.436, 2.836, 17.087], [4.275, 5.201, 16.304], [7.553, 4.996, 13.586], [2.247, 7.612, 14.676], [0.31, 2.498, 18.565], [3.076, 5.297, 19.611], [0.572, 7.824, 15.808], [0.225, 5.122, 11.545], [6.98, 3.571, 14.521], [7.061, 0.578, 14.325], [2.637, 6.068, 15.952], [5.554, 6.53, 16.378], [1.918, 3.54, 15.049], [6.218, 6.304, 13.627], [5.598, 0.237, 12.234], [1.907, 1.504, 14.939], [9.105, 9.845, 18.492], [4.293, 3.939, 15.011], [0.128, 3.878, 16.22]]}, "notes_on_the_results": {"known_limit": "Where our DFT code holds a lanthanide's 4f shell in the core, it uses pslibrary's PAW files with an added f projector. That projector was set by agreement with VASP, so a repeat in VASP isn't wholly independent. "}, "run_times": ["melt and quench of 2 cells with the learned potential PET-MAD, 64 runs (168 atoms): 2,195 to 6,364 s each on 4 vCPUs (AMD EPYC, Intel Xeon).", "r²SCAN relaxation in our DFT code, 128 runs (168 atoms): 156 to 834 s each on 16 vCPUs (AMD EPYC, Intel Xeon).", "HSE06 single point in our DFT code, 4 runs (168 atoms): 662 to 961 s each on 16 vCPUs (AMD EPYC)."]}